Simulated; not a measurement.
{"formula": "C9H8AgN5O3S2", "space_group": "P2_1", "property": "electric field gradients and quadrupole couplings", "method": {"name": "r²SCAN+rVV10", "program": "dft", "known_error": "In our tests on 74 crystals, 83 quadrupole couplings of various elements lay typically 10% from the measured ones, and within 25% four times in five, though small ones can be far off."}, "notes": ["The gradients are for atoms at rest. Vzz is the tensor's principal value of largest size. A coupling is the size of eQVzz/h, for the isotope's tabulated quadrupole moment Q (Stone, IAEA, INDC(NDS)-0833, 2021). A site's number counts its element's sites in the structure's order.", "Our tests had no ²H, and no ¹⁴N in a molecule. Where water or a CH₃, NH₃ or NH₄ group turns, a measured coupling is an average, and can be far smaller.", "The remaining notes are on the crystal's structure and ground state.", "r²SCAN+rVV10 puts Cu's and Ag's filled d levels too high, so such a compound's gap is typically 0.6 to 1.1 eV too narrow, and can close."], "caution": "Some of these results are doubtful; see the notes after them.", "values": {"sites": {"Ag": {"Vzz_1e21_V_per_m2": -11.3, "asymmetry": 0.76}, "C1": {"Vzz_1e21_V_per_m2": 2.08, "asymmetry": 0.34}, "C2": {"Vzz_1e21_V_per_m2": 3.8, "asymmetry": 0.7}, "C3": {"Vzz_1e21_V_per_m2": 3.99, "asymmetry": 0.53}, "C4": {"Vzz_1e21_V_per_m2": 2.64, "asymmetry": 0.05}, "C5": {"Vzz_1e21_V_per_m2": -3.27, "asymmetry": 0.89}, "C6": {"Vzz_1e21_V_per_m2": 1.89, "asymmetry": 0.41}, "C7": {"Vzz_1e21_V_per_m2": 3.76, "asymmetry": 0.71}, "C8": {"Vzz_1e21_V_per_m2": 4.09, "asymmetry": 0.59}, "C9": {"Vzz_1e21_V_per_m2": 3.05, "asymmetry": 0.21}, "O1": {"Vzz_1e21_V_per_m2": 21.5, "asymmetry": 0.88, "isotope": "17O", "quadrupole_coupling_size_MHz": 13.3, "highest_NQR_line_MHz": 3.58}, "O2": {"Vzz_1e21_V_per_m2": 21.7, "asymmetry": 0.7, "isotope": "17O", "quadrupole_coupling_size_MHz": 13.4, "highest_NQR_line_MHz": 3.73}, "O3": {"Vzz_1e21_V_per_m2": 21.3, "asymmetry": 0.96, "isotope": "17O", "quadrupole_coupling_size_MHz": 13.2, "highest_NQR_line_MHz": 3.5}, "N1": {"Vzz_1e21_V_per_m2": -9.3, "asymmetry": 0.1, "Vzz_axis": "at 59° to its shortest bond (to C)", "isotope": "14N", "quadrupole_coupling_size_MHz": 4.6, "highest_NQR_line_MHz": 3.57}, "N2": {"Vzz_1e21_V_per_m2": -6.13, "asymmetry": 0.09, "Vzz_axis": "at 57° to its shortest bond (to C)", "isotope": "14N", "quadrupole_coupling_size_MHz": 3.03, "highest_NQR_line_MHz": 2.34}, "N3": {"Vzz_1e21_V_per_m2": -6.68, "asymmetry": 0.06, "Vzz_axis": "at 57° to its shortest bond (to C)", "isotope": "14N", "quadrupole_coupling_size_MHz": 3.3, "highest_NQR_line_MHz": 2.53}, "N4": {"Vzz_1e21_V_per_m2": 0.37, "asymmetry": 0.57, "Vzz_axis": "at 72° to its shortest bond (to O)", "isotope": "14N", "quadrupole_coupling_size_MHz": 0.185, "highest_NQR_line_MHz": 0.165}, "N5": {"Vzz_1e21_V_per_m2": -9.16, "asymmetry": 0.15, "Vzz_axis": "at 59° to its shortest bond (to C)", "isotope": "14N", "quadrupole_coupling_size_MHz": 4.53, "highest_NQR_line_MHz": 3.56}, "H1": {"Vzz_1e21_V_per_m2": 2.84, "asymmetry": 0.06, "isotope": "2H", "quadrupole_coupling_size_MHz": 0.196, "highest_NQR_line_MHz": 0.15}, "H2": {"Vzz_1e21_V_per_m2": 2.79, "asymmetry": 0.07, "isotope": "2H", "quadrupole_coupling_size_MHz": 0.193, "highest_NQR_line_MHz": 0.148}, "H3": {"Vzz_1e21_V_per_m2": 2.59, "asymmetry": 0.03, "isotope": "2H", "quadrupole_coupling_size_MHz": 0.179, "highest_NQR_line_MHz": 0.136}, "H4": {"Vzz_1e21_V_per_m2": 2.92, "asymmetry": 0.07, "isotope": "2H", "quadrupole_coupling_size_MHz": 0.202, "highest_NQR_line_MHz": 0.155}, "H5": {"Vzz_1e21_V_per_m2": 2.65, "asymmetry": 0.03, "isotope": "2H", "quadrupole_coupling_size_MHz": 0.183, "highest_NQR_line_MHz": 0.139}, "H6": {"Vzz_1e21_V_per_m2": 2.78, "asymmetry": 0.06, "isotope": "2H", "quadrupole_coupling_size_MHz": 0.192, "highest_NQR_line_MHz": 0.147}, "H7": {"Vzz_1e21_V_per_m2": 2.73, "asymmetry": 0.05, "isotope": "2H", "quadrupole_coupling_size_MHz": 0.188, "highest_NQR_line_MHz": 0.143}, "H8": {"Vzz_1e21_V_per_m2": 2.75, "asymmetry": 0.04, "isotope": "2H", "quadrupole_coupling_size_MHz": 0.19, "highest_NQR_line_MHz": 0.145}, "S1": {"Vzz_1e21_V_per_m2": -20.5, "asymmetry": 0.85, "isotope": "33S", "quadrupole_coupling_size_MHz": 34.4, "highest_NQR_line_MHz": 19.2}, "S2": {"Vzz_1e21_V_per_m2": -20.7, "asymmetry": 0.88, "isotope": "33S", "quadrupole_coupling_size_MHz": 34.7, "highest_NQR_line_MHz": 19.5}}}, "structure": {"cell": {"a": 7.182, "b": 8.708, "c": 9.999, "beta": 106.31}, "sites": [["Ag", "2a", 0.1482, 0.0006, 0.0346], ["C", "2a", 0.0482, 0.2157, 0.7665], ["C", "2a", 0.0936, 0.4814, 0.2893], ["C", "2a", 0.1073, 0.6704, 0.4605], ["C", "2a", 0.1572, 0.524, 0.428], ["C", "2a", 0.2149, 0.5013, 0.8098], ["C", "2a", 0.3276, 0.6655, 0.0503], ["C", "2a", 0.4345, 0.772, 0.2657], ["C", "2a", 0.4544, 0.0295, 0.7851], ["C", "2a", 0.4527, 0.1431, 0.6875], ["O", "2a", 0.2268, 0.1047, 0.3449], ["O", "2a", 0.3918, 0.1523, 0.1968], ["O", "2a", 0.4709, 0.2634, 0.3992], ["N", "2a", -0.0062, 0.2668, 0.6365], ["N", "2a", 0.0118, 0.075, 0.8091], ["N", "2a", 0.3248, 0.7855, 0.1336], ["N", "2a", 0.3636, 0.1735, 0.3151], ["N", "2a", 0.4356, 0.5402, 0.0832], ["H", "2a", 0.1247, 0.3693, 0.2544], ["H", "2a", 0.1507, 0.7138, 0.5665], ["H", "2a", 0.1113, 0.4929, 0.7067], ["H", "2a", 0.2412, 0.4453, 0.5052], ["H", "2a", 0.3638, 0.5117, 0.8048], ["H", "2a", 0.3696, 0.9251, 0.7583], ["H", "2a", 0.3684, 0.1322, 0.5797], ["H", "2a", 0.4267, 0.8664, 0.3349], ["S", "2a", 0.1545, 0.6738, 0.8869], ["S", "2a", 0.1882, 0.3287, 0.9037]], "relaxed_in": "r²SCAN+rVV10", "starting_structure": "a measured one from the Crystallography Open Database"}, "ground_state": {"method": "r²SCAN+rVV10", "program": "dft", "energy_above_hull_meV_per_atom": 398, "magnetic_order": "none"}, "notes_on_the_results": {"notes": ["By Löwdin's projections, N1's p orbital along the axis of Vzz holds 1.60 electrons, and the two across it 1.15 each on average; N3's p orbital along the axis of Vzz holds 1.57 electrons, and the two across it 1.19 each on average; N5's p orbital along the axis of Vzz holds 1.60 electrons, and the two across it 1.16 each on average. These counts move charge from anions to cations, so they compare only between sites with like neighbours, and to about 0.03 electron. In our tests such counts followed large changes of a gradient, but not always those of about 10%.", "Where the asymmetry is near 1, Vzz's sign and axis say little.", "The remaining notes are on the crystal's structure and ground state.", "Its volume ends 6% smaller than in the measured structure from which it began. The calculation leaves out thermal and zero-point expansion."]}, "run_times": {"this_property": ["r²SCAN+rVV10 single point with electric field gradients (56 atoms, 72 k-points): 30 s on 16 vCPUs (AMD EPYC).", "r²SCAN+rVV10 single point (56 atoms, 72 k-points): 50 s on 16 vCPUs (AMD EPYC).", "Together these used 21 vCPU-minutes."]}}